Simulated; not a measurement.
{"formula": "Zr6Co5Rh", "space_group": "Cmmm", "property": "magnetic ground state among collinear orders", "method": {"name": "r²SCAN", "program": "dft", "known_error": "On metals of V to Ni other than oxides and halides in our tests, it told rightly whether a magnet has a net moment or is an antiferromagnet in 82 of 96, made strong magnets' net moments 14% too large on average, and gave moments to 13 of 22 that have no magnetic order. Its competing phases and elements may have used any of our builds. Put on one zero, their energies agreed within 0.13 meV per atom in nine of ten, but about one magnetic run in fifty ended in another state."}, "notes": ["The moments are spins alone, and a site's is that within a sphere whose radius is about 0.4 of its atom's shortest bond.", "A label such as Zr1 counts that element's sites, in the structure's order.", "The polarisation is averaged over about 0.1 eV.", "Moments that are too large can reverse the polarisation's sign, as they do in iron.", "r²SCAN puts the magnetic metals Cr, Fe and Co too low in energy beside many of their compounds, so one that has been made can seem unstable, most of all where that element is among its competing phases.", "In our tests r²SCAN made most magnetic metals' net moments too large, a few by over half. A weak moment can be several times too large, and even a large one may not be real."], "caution": "Some of these results are doubtful; see the notes after them.", "values": {"magnetic_order": "ferromagnetic", "kind_of_order_is_decided_in_this_method": true, "net_moment_μB_per_formula_unit": 5.83, "magnetisation_T": 0.34, "site_moments_μB": {"Zr1": -0.13, "Zr2": -0.15, "Co1": 1.55, "Co2": 1.54, "Co3": 1.56, "Rh": 0.27}, "spin_polarisation_at_fermi_level_percent": 51, "list_of_orders": [{"order": "parallel spins", "energy_meV_per_magnetic_atom": 0}, {"order": "spins opposed in none of the Co1–Co2 pairs at 3.21 Å, none of the Co3–Co3 pairs at 3.21 Å and half of the Co2–Co3 pairs at 3.23 Å", "energy_meV_per_magnetic_atom": 19.5}, {"order": "spins opposed in all of the Co1–Co2 pairs at 3.21 Å, none of the Co3–Co3 pairs at 3.21 Å and none of the Co2–Co3 pairs at 3.23 Å", "energy_meV_per_magnetic_atom": 38}]}, "structure": {"cell": {"a": 4.555, "b": 13.682, "c": 6.455}, "sites": [["Zr", "4k", 0, 0, 0.2454], ["Zr", "8n", 0, 0.3314, 0.2482], ["Co", "2b", 0.5, 0, 0], ["Co", "4i", 0, 0.1655, 0], ["Co", "4j", 0, 0.1671, 0.5], ["Rh", "2c", 0.5, 0, 0.5]], "relaxed_in": "r²SCAN", "starting_structure": "a calculated one from the Alexandria database"}, "ground_state": {"method": "r²SCAN", "program": "dft", "energy_above_hull_meV_per_atom": 9}, "notes_on_the_results": {"notes": ["By their coarse meshes of k-points, the list's energies can be several meV off.", "This is the lowest state found from 27 collinear starts. The list's distances and energies, per Co, are from rougher runs with fewer k-points, on the structure relaxed from parallel spins. With the two compared states relaxed and with the full k-points, the best other state lies 13.5 meV per Co higher. The list leaves out further states, from +41 up."]}}